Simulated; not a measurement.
{"formula": "CoPd2Sn6", "space_group": "P2_1/c", "property": "Mössbauer parameters", "of": {"nucleus": "119Sn"}, "method": {"name": "r²SCAN", "program": "dft", "known_error": "In our tests its isomer shifts missed 27 measured ones by 0.12 mm/s on average, and its splittings were typically a quarter off, and too large for tin(II)."}, "notes": ["The parameters are for atoms at rest. Velocities are for the γ ray of 23.87 keV. The splitting has the sign of eQVzz, for the excited level's tabulated quadrupole moment Q of −132 mb (Stone, IAEA, INDC(NDS)-0833, 2021). A site's number counts its element's sites in the structure's order.", "The hyperfine field rests on the calculated magnetic order, leaves out its orbital and dipolar parts, and isn't given as a value. At Sb in Pd₂MnSb it was 15% too large (Phys. Rev. C 13, OSTI 7362589).", "The isomer shift is against CaSnO₃ or SnO₂, from the density at the nucleus by a straight line that is fitted to the measured shifts of 27 sites. How well it ranks similar crystals hasn't been tested.", "Spin–orbit coupling is left out, which can move the gradients at and beside Sn. In our tests it moved some heavy elements' by next to nothing, and Bi's in Bi₂Se₃ by over half.", "The gradients are those of the magnetic state, whose order, uneven filling of the orbitals or slight distortion can give a site a gradient or an asymmetry that the structure's symmetry forbids.", "The remaining notes are on the crystal's structure and ground state.", "r²SCAN puts the magnetic metals Cr, Fe and Co too low in energy beside many of their compounds, so one that has been made can seem unstable, most of all where that element is among its competing phases. r²SCAN puts grey tin, the reference for Sn, about 0.1 eV per atom too far below white tin, the metal (against the real difference in Mehl et al., arXiv:2010.07168). So a metal's formation energy can be about 0.1 eV too high for each Sn atom, as our fit to measured intermetallics also finds, with a wide scatter. That changes its energy above the hull only where elemental Sn is a competing phase.", "r²SCAN can give a metal moments that are too large, or that the real one lacks, and can choose the wrong order."], "caution": "The crystal's structure or ground state is in some doubt; see the notes after the results.", "structure": {"cell": {"a": 6.846, "b": 6.599, "c": 10.762, "beta": 128.13}, "sites": [["Co", "2a", 0, 0, 0], ["Pd", "4e", 0.2259, 0.1716, 0.7382], ["Sn", "4e", 0.0859, 0.1658, 0.4233], ["Sn", "4e", 0.2861, 0.6527, 0.4458], ["Sn", "4e", 0.4021, 0.5479, 0.7781]], "relaxed_in": "r²SCAN", "starting_structure": "a calculated one from the Alexandria database"}, "values": {"sites": {"Sn1": {"isomer_shift_mm_per_s": 2.31, "quadrupole_splitting_mm_per_s": 1.66, "Vzz_1e21_V_per_m2": -19.6, "asymmetry": 0.34, "Vzz_axis": "towards a neighbouring Co", "contact_hyperfine_field_T": null}, "Sn2": {"isomer_shift_mm_per_s": 2.27, "quadrupole_splitting_mm_per_s": 1.34, "Vzz_1e21_V_per_m2": -16.0, "asymmetry": 0.24, "Vzz_axis": "towards a neighbouring Co", "contact_hyperfine_field_T": null}, "Sn3": {"isomer_shift_mm_per_s": 2.28, "quadrupole_splitting_mm_per_s": 1.59, "Vzz_1e21_V_per_m2": -18.8, "asymmetry": 0.34, "Vzz_axis": "at 18° to its shortest bond (to Co)", "contact_hyperfine_field_T": null}}, "mean_isomer_shift_mm_per_s": 2.29}, "ground_state": {"method": "r²SCAN", "program": "dft", "energy_above_hull_meV_per_atom": 114, "magnetic_order": "antiferromagnetic", "kind_of_order_is_decided_in_this_method": false}, "notes_on_the_results": {"notes": ["At Sn1 the calculation gives a contact hyperfine field of size 3.1 T.", "At Sn2 the calculation gives a contact hyperfine field of size 0.7 T.", "At Sn3 the calculation gives a contact hyperfine field of size 8.1 T.", "By Löwdin's projections, Sn1's valence shell holds 1.54 s and 2.50 p electrons, of which the p orbital along the axis of Vzz holds 0.97 electrons, and the two across it 0.77 each on average; Sn2's valence shell holds 1.53 s and 2.54 p electrons, of which the p orbital along the axis of Vzz holds 0.93 electrons, and the two across it 0.81 each on average; Sn3's valence shell holds 1.53 s and 2.49 p electrons, of which the p orbital along the axis of Vzz holds 0.96 electrons, and the two across it 0.77 each on average. These counts move charge from anions to cations, so they compare only between sites with like neighbours, and to about 0.03 electron. In our tests an imbalance of under 0.2 electron followed the gradient poorly. In a few test crystals an s electron was worth about +3.6 mm/s of shift, and a p electron −0.4.", "The remaining notes are on the crystal's structure and ground state.", "The magnetic order is undecided, since the lowest states are too close to rank with confidence."]}, "run_times": {"this_property": ["r²SCAN single point with electric field gradients, 6 runs (36 atoms, spin-polarised): from 5.3 min (128 k-points) to 15 min (72 k-points) on 16 vCPUs, summing to 58 min.", "r²SCAN single point, 2 runs (36 atoms, 120 k-points, spin-polarised): 3.6 to 22 min each on 16 vCPUs.", "Together these used 22 vCPU-hours."]}}